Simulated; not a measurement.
{"formula": "BP", "space_group": "F-43m", "property": "a dopant's or impurity's charge states, levels and formation energy", "of": {"defect": "La on B's site"}, "series": ["Guests on B's site in BP (F-43m)", "La on B's site in different crystals"], "results": {"r²SCAN": {"method": {"name": "r²SCAN supercell at one k-point, searched from several starting structures in PBEsol, corrected for its size, and set against HSE06's band edges, with the energies of the states that are stable or nearly so from a larger supercell of 128 atoms at four k-points", "program": "VASP 6.6.1 for the supercells and the alignment of the band edges, and our DFT code for the host's permittivities, gap in HSE06 and competing phases, with our own scripts for the search, the relaxations and the size correction", "known_error": "As it's run here, against 16 measured levels of s and p elements on a site (12 in Si or Ge), this method was 0.09 eV off on average, or 7% of the gap (34% at worst), where guessing mid-gap is 31% off. That passed our mark. It gave no value for 2 more. The tests of the method as it's run here weren't blind: the calculation, and our rules for which values count, were refined after results on those cases had been seen, though nothing was fitted to them. Formation energies were checked only for 8 interstitial 3d metals in Si, and were 0.43 eV (16%) from measured ones on average, and mostly too low.", "formation_energies": "They are VASP's, all shifted by under 0.01 eV, which is our DFT code's difference from it on single points at a charge of 0, each with its own elements. That is because VASP's PAW files here are lighter."}, "values": {"host_band_gap_in_HSE06_eV": 1.96, "stable_charges": [1, 0], "transition_levels": [{"charges": "+1/0", "above_valence_band_eV": 0.65, "below_conduction_band_eV": 1.31}], "formation_energy_with_fermi_level_at_valence_band_top_eV": {"+2": 8.9, "+1": 8.87, "0": 9.52}, "formation_energy_with_fermi_level_in_mid_gap_eV": 9.52, "growth_for_these_energies": {"favours_the_defect": "most", "chemical_potentials_from_elements_at_0_K_eV": {"La": -3.45, "B": -0.79}, "in_equilibrium_with": ["solid LaP from the Materials Project"]}, "unpaired_electrons": {"+1": 1, "0": 0}, "capture_of_a_carrier": {"check_of_the_relaxation_energy": {"method": "r²SCAN in VASP, on its own structures, corrected for each cell's size", "in_the_first_supercell_at_one_k_point_eV": 0.15, "in_128_atoms_with_four_k_points_eV": 0.06, "note": "If the defect's level is nearly degenerate, those four can hide a real Jahn–Teller distortion, and that cell's value may itself be too low."}, "doubt": "In r²SCAN a larger supercell with four k-points makes the relaxation energy 60% lower. If the defect's level is nearly degenerate, those four can hide a real Jahn–Teller distortion, and that cell's value may itself be too low. Neither cell's value is known to be right. This capture's own is the first cell's, so it and the distance, Huang–Rhys factor, barrier and emission that go with it can't be trusted. The zero-phonon line doesn't depend on it.", "charge_before": 1, "captures": "electron", "zero_phonon_line_eV": 1.31, "relaxation_energy_eV": 0.15, "mean_phonon_energy_meV": 49, "huang_rhys_factor": null, "classical_barrier_to_nonradiative_capture_eV": null, "emission_peak_if_radiative_eV": null, "emission_width_at_300_K_eV": null}}, "bader_charges": {"method": "Bader's partition of r²SCAN's density in our DFT code, on VASP's structures and spins, in units of e. They are usually much smaller than formal charges.", "by_the_cell's_charge": {"+1": {"guest": 1.45, "atom_that_it_replaces": 0.68, "nearest_neighbours": [{"element": "B", "count": 4, "mean_charge": 0.5, "in_the_perfect_crystal": 0.68}, {"element": "P", "count": 4, "mean_charge": -0.87, "in_the_perfect_crystal": -0.68}]}, "0": {"guest": 1.43, "atom_that_it_replaces": 0.68, "nearest_neighbours": [{"element": "B", "count": 4, "mean_charge": 0.48, "in_the_perfect_crystal": 0.68}, {"element": "P", "count": 6, "mean_charge": -0.81, "in_the_perfect_crystal": -0.68}]}}}, "second_code": {"method": "Our DFT code repeated the stable states in r²SCAN as single points on VASP's structures and spins, with its own PAW files and its own energies of the elements. It then searched each for a lower electronic state, with the spin free and the atoms held. The structures, the band edges, any change in a larger supercell and any hydrogen-like estimate are taken from the first calculation, so those aren't checked.", "levels_above_valence_band": {"(+1/0)": {"VASP_eV": 0.65, "dft_eV": 0.63, "difference_as_percent_of_the_gap": -1.0}}, "formation_energy_from_the_elements_in_mid_gap": {"VASP_eV": 6.86, "dft_eV": 6.86, "difference_as_percent": 0.0}, "search_by_charge": {"+1": "It found no state more than 0.05 eV lower.", "0": "It found no state more than 0.05 eV lower."}}, "g0w0": {"method": "Our DFT code ran G₀W₀ from r²SCAN, without spin–orbit coupling, on the host's own cell, with a k-mesh of 5×5×5, and on the defect's closed shells, with the supercell's 54 sites and one k-point. A closed shell's quasiparticle gives the level with the atoms held, and our own code corrects that for the cell's size, taking its charge as a point. VASP's energy of the relaxation that follows is added where an electron leaves, and subtracted where one arrives. A level that takes several electrons at once is the mean of its steps. These levels weren't converged in the cell's size or checked against measurements, and a d or f level can depend strongly on the functional from which G₀W₀ starts.", "host's_gap_eV": 2.15, "levels": {"(+1/0)": {"r²SCAN's_level_as_percent_of_HSE06's_gap": 33, "G₀W₀'s_level_above_its_valence_band_eV": 0.66, "as_percent_of_its_gap": 30, "steps": [{"from_charge": 0, "to_charge": 1, "G₀W₀'s_level_with_the_atoms_held_eV": 0.76, "r²SCAN's_relaxation_energy_eV": 0.13, "change_in_a_larger_supercell_eV": -0.23}]}}}}, "HSE06": {"method": {"name": "HSE06 supercell at one k-point, with the atoms relaxed from where r²SCAN left them after a search in PBEsol, and corrected for its size, with r²SCAN's changes of energy in a larger supercell of 128 atoms at four k-points", "program": "Our DFT code, after the semilocal runs in VASP 6.6.1, with our own scripts for the search, the relaxations and the size correction", "known_error": "As it's run here, against 18 measured levels of s and p elements on a site (13 in Si or Ge), this method was 0.08 eV off on average, or 9% of the gap (36% at worst), and mostly too high, where guessing mid-gap is 32% off. That passed our mark. The tests of the method as it's run here weren't blind: the calculation, and our rules for which values count, were refined after results on those cases had been seen, though nothing was fitted to them."}, "values": {"host_band_gap_eV": 1.96, "stable_charges": [1, 0], "transition_levels": [{"charges": "+1/0", "above_valence_band_eV": 0.55, "below_conduction_band_eV": 1.41}], "capture_of_a_carrier": {"check_of_the_relaxation_energy": {"method": "r²SCAN in VASP, on its own structures, corrected for each cell's size", "in_the_first_supercell_at_one_k_point_eV": 0.15, "in_128_atoms_with_four_k_points_eV": 0.06, "note": "If the defect's level is nearly degenerate, those four can hide a real Jahn–Teller distortion, and that cell's value may itself be too low."}, "doubt": "In r²SCAN a larger supercell with four k-points makes the relaxation energy 60% lower. If the defect's level is nearly degenerate, those four can hide a real Jahn–Teller distortion, and that cell's value may itself be too low. Neither cell's value is known to be right. This capture's own is the first cell's, so it and the distance, Huang–Rhys factor, barrier and emission that go with it can't be trusted. The zero-phonon line doesn't depend on it.", "charge_before": 1, "captures": "electron", "zero_phonon_line_eV": 1.41, "relaxation_energy_eV": 0.13, "mean_phonon_energy_meV": 52, "huang_rhys_factor": null, "classical_barrier_to_nonradiative_capture_eV": null, "emission_peak_if_radiative_eV": null, "emission_width_at_300_K_eV": null}}}, "DD-RSH-CAM": {"method": {"name": "DD-RSH-CAM supercell at one k-point, with the atoms relaxed from where r²SCAN left them after a search in PBEsol, and corrected for its size, with r²SCAN's changes of energy in a larger supercell of 128 atoms at four k-points", "program": "Our DFT code, after the semilocal runs in VASP 6.6.1, with our own scripts for the search, the relaxations and the size correction", "known_error": "As it's run here, against 16 measured levels of s and p elements on a site (13 in Si or Ge), this method was 0.10 eV off on average, or 10% of the gap (42% at worst), and mostly too high, where guessing mid-gap is 31% off. That passed our mark. It gave no value for 2 more. The tests of the method as it's run here weren't blind: the calculation, and our rules for which values count, were refined after results on those cases had been seen, though nothing was fitted to them."}, "values": {"host_band_gap_eV": 1.95, "stable_charges": [1, 0], "transition_levels": [{"charges": "+1/0", "above_valence_band_eV": 0.54, "below_conduction_band_eV": 1.41}]}}}, "formation_energy_from_the_elements_in_mid_gap": {"about": "The guest comes from its element at 0 K, and any atom that it replaces returns to its own, so no compound limits their chemical potentials. The Fermi level is in the middle of HSE06's gap, and each method has its own lowest charge there. The elements have r²SCAN's structures and magnetic orders in each method, but for weak moments and moves worth under 0.05 eV, and any change that r²SCAN found in a larger supercell is added in each. Unless it's noted otherwise, the r²SCAN and rev-vdW-DF2 values are VASP's, shifted by our DFT code's difference from it on single points in r²SCAN. The HSE06 value comes from the same code and supercells as its levels, with no dispersion forces. The rev-vdW-DF2 value comes from single points in VASP on r²SCAN's structures and spins, at each charge within 0.5 eV of the lowest in r²SCAN. HSE06's and rev-vdW-DF2's formation energies haven't been checked against measurements. HSE06's value rests on elemental La, and a hybrid is poorly suited to a metal with partly filled d bands.", "r²SCAN": {"program": "VASP, shifted towards our DFT code", "charge": 0, "energy_eV": 6.86}, "HSE06": {"program": "our DFT code", "charge": 0, "energy_eV": 6.76, "by_charge_with_fermi_level_at_valence_band_top_eV": {"+1": 6.21, "0": 6.76}}, "rev-vdW-DF2": {"program": "VASP, shifted towards our DFT code", "charge": 0, "energy_eV": 6.57}, "agreement": {"on_the_sign": "they agree", "spread_eV": 0.29, "spread_as_percent_of_the_mean_size": 4}}, "explaining_quantities": {"about": "These are for the first supercell, and the charges that came out stable, except those whose energy is only an estimate. Each functional relaxes from the last one's structure, and stops once it's predicted to gain under 8 meV more (16 in r²SCAN, after its first step), so distances may be a few hundredths of an Å off its own minimum, or still the last one's. One k-point can split bonds that should be equal, by as much as 6% for a soft centre in a narrow gap, and so a splitting of that size doesn't show a real distortion. A guest's move off its site may be false too. Orbitals are Kohn–Sham ones at the supercell's one k-point, which misses the band edges, and count from that functional's own valence-band top with no correction for the cell's charge, so they aren't transition levels. The nearest atoms needn't all be bonded.", "host_band_edges_on_r²SCAN's_structure_with_the_mean_potentials_aligned": {"r²SCAN": {"valence_band_top_eV": 0.0, "conduction_band_bottom_eV": 1.44}, "HSE06": {"valence_band_top_eV": -0.38, "conduction_band_bottom_eV": 1.58}}, "host_static_permittivity_in_r²SCAN_principal_values": [8.8, 8.8, 8.8], "r²SCAN": {"moments_and_shares": "within VASP's atomic spheres", "nearest_atoms_of_the_replaced_atom_Å": {"P": [1.96, 1.96, 1.97, 1.97]}, "by_charge": {"+1": {"nearest_atoms_Å": {"P": [2.49, 2.51, 2.67, 2.67, 3.05, 3.05], "B": [2.79, 2.79, 2.79, 2.81]}, "guest_off_its_site_Å": 0.8, "largest_move_of_a_host_atom_Å": 0.89, "the_cell's_moment_μB": 1, "moment_on_the_guest_μB": 0.04, "highest_filled_orbital": {"eV": 0.29, "percent_on_the_guest": 9}, "lowest_empty_orbital": {"eV": 0.88, "percent_on_the_guest": 13}}, "0": {"nearest_atoms_Å": {"P": [2.55, 2.55, 2.65, 2.65, 3.07, 3.09], "B": [2.79, 2.79, 2.8, 2.81]}, "guest_off_its_site_Å": 0.79, "largest_move_of_a_host_atom_Å": 0.94, "the_cell's_moment_μB": 0, "highest_filled_orbital": {"eV": 0.55, "percent_on_the_guest": 9}, "lowest_empty_orbital": {"eV": 2.04, "percent_on_the_guest": 5}}}}, "HSE06": {"moments_and_shares": "Hirshfeld's and Voronoi's, in our DFT code", "nearest_atoms_of_the_replaced_atom_Å": {"P": [1.96, 1.96, 1.97, 1.97]}, "by_charge": {"+1": {"nearest_atoms_Å": {"P": [2.51, 2.53, 2.67, 2.67, 3.02, 3.03], "B": [2.77, 2.77, 2.78, 2.79]}, "guest_off_its_site_Å": 0.82, "largest_move_of_a_host_atom_Å": 0.91, "the_cell's_moment_μB": 1, "moment_on_the_guest_μB": 0.05, "highest_filled_orbital": {"eV": 0.38, "percent_on_the_guest": 5}, "lowest_empty_orbital": {"eV": 1.32, "percent_on_the_guest": 6}}, "0": {"nearest_atoms_Å": {"P": [2.55, 2.56, 2.67, 2.67, 3.04, 3.05], "B": [2.78, 2.78, 2.78, 2.79]}, "guest_off_its_site_Å": 0.82, "largest_move_of_a_host_atom_Å": 0.96, "the_cell's_moment_μB": 0, "highest_filled_orbital": {"eV": 0.62, "percent_on_the_guest": 5}, "lowest_empty_orbital": {"eV": 2.61, "percent_on_the_guest": 1}}}}, "DD-RSH-CAM": {"moments_and_shares": "Hirshfeld's and Voronoi's, in our DFT code", "nearest_atoms_of_the_replaced_atom_Å": {"P": [1.96, 1.96, 1.97, 1.97]}, "by_charge": {"+1": {"nearest_atoms_Å": {"P": [2.5, 2.51, 2.67, 2.67, 3.03, 3.04], "B": [2.78, 2.78, 2.78, 2.79]}, "guest_off_its_site_Å": 0.82, "largest_move_of_a_host_atom_Å": 0.9, "the_cell's_moment_μB": 1, "moment_on_the_guest_μB": 0.05, "highest_filled_orbital": {"eV": 0.37, "percent_on_the_guest": 5}, "lowest_empty_orbital": {"eV": 1.39, "percent_on_the_guest": 6}}, "0": {"nearest_atoms_Å": {"P": [2.56, 2.57, 2.67, 2.68, 3.04, 3.05], "B": [2.77, 2.77, 2.78, 2.79]}, "guest_off_its_site_Å": 0.83, "largest_move_of_a_host_atom_Å": 0.97, "the_cell's_moment_μB": 0, "highest_filled_orbital": {"eV": 0.56, "percent_on_the_guest": 5}, "lowest_empty_orbital": {"eV": 2.6, "percent_on_the_guest": 1}}}}}, "structure": {"host": {"relaxed_in": "r²SCAN", "relaxed_by": "our DFT code", "cell": {"a": 4.536}, "sites": [["B", "4a", 0, 0, 0], ["P", "4c", 0.25, 0.25, 0.25]], "starting_structure": "a measured one from the Crystallography Open Database"}, "defect_in_r²SCAN": {"supercell_vectors_Å": [[-6.804, 0.0, 6.804], [0.0, 6.804, 6.804], [-6.804, 6.804, 0.0]], "the_16_nearest_atoms_from_the_guest_by_charge_Å": {"+1": [["P", 1.69, 1.68, 0.73], ["P", -1.69, -1.7, 0.73], ["P", -1.2, 1.18, -2.07], ["P", 1.2, -1.2, -2.07], ["B", 0.01, 2.33, 1.53], ["B", 2.33, 0.0, 1.53], ["B", -2.34, -0.02, 1.53], ["B", -0.02, -2.35, 1.53], ["P", -1.12, 1.11, 2.61], ["P", 1.12, -1.13, 2.6], ["B", -2.26, 2.25, -0.81], ["B", 2.26, -2.27, -0.81], ["B", 2.3, 2.29, -0.92], ["B", -2.3, -2.31, -0.92], ["P", -1.12, 3.39, 0.32], ["P", -3.4, 1.11, 0.32]], "0": [["P", 1.72, 1.69, 0.81], ["P", -1.7, -1.73, 0.81], ["P", -1.18, 1.17, -2.06], ["P", 1.2, -1.2, -2.04], ["B", 0.0, 2.32, 1.55], ["B", -2.32, -0.01, 1.55], ["B", 2.34, -0.02, 1.55], ["B", 0.01, -2.35, 1.55], ["P", -1.12, 1.12, 2.63], ["P", 1.14, -1.15, 2.63], ["B", -2.25, 2.24, -0.81], ["B", 2.27, -2.28, -0.81], ["B", 2.29, 2.27, -0.89], ["B", -2.28, -2.3, -0.89], ["P", -1.11, 3.38, 0.33], ["P", -3.39, 1.11, 0.33]]}}}, "notes": {"on all the methods": ["Charges from +2 to −2 were calculated, in a supercell of 54 atoms whose images lie 9.6 Å apart. There, at one mean-value k-point, away from Γ, VASP relaxed 47 defect structures with PBEsol, and then, with r²SCAN, the best at each charge that the defect held. A relaxation stops, often at its first step in the second functional, once it is predicted to gain under 4 meV more in the first or 8 meV in the second (16 after its first step), and that gain is counted. One that runs out of steps may have up to 50 meV left. The size correction (after Kumagai and Oba) uses a static permittivity of 8.8. Of the structures in PBEsol, 28 began from random distortions, at charges of +2, +1 and 0. Where PBEsol left other forms near the best there, the lowest few were relaxed in r²SCAN too. Last, one in PBEsol began from the best structure of a nearby charge. That stage found no clearly lower state that is counted.", "An electron that might trap itself beside it wasn't sought.", "At a charge of +2, +1 and 0 the larger supercell changed the energy by far more than is usual, so the two cells may have relaxed to different structures, and the energies and levels there are less sure.", "Only the nearest neighbours are listed, so longer bonds may be left out.", "Every value leaves out spin–orbit coupling, which in r²SCAN hardly changes the host's gap.", "The host was relaxed with its symmetry kept. On a coarser k-mesh that both codes took, VASP's gap with the supercell's PAW files differs from our DFT code's in HSE06 by −0.009 eV (−0.5%), and in DD-RSH-CAM by +0.012 eV (+0.6%).", "DD-RSH-CAM's share of exact exchange comes from the electronic permittivity in r²SCAN, and wasn't made self-consistent. Fitted to the screening in the random-phase approximation on r²SCAN's bands, its inverse range is 1.42 Å⁻¹.", "The search can still miss a lower structure. In 91 settled defects of a random sample, twelve further random starting structures at each charge that they held lowered the least energy at some Fermi level by over 0.1 eV in 11, in r²SCAN's first supercell. The median of those falls was 0.4 eV (17% of the gap), and the largest 1.9 eV. Counting unstable charges too, 27 of 424 states fell by over 0.1 eV. This record's values include no such further random structures.", "To scale any error here, 0.1 eV is 5.1% of this crystal's gap in HSE06. The tests and other runs of ours that the methods' notes cite mostly used earlier builds of the programs."], "on r²SCAN": ["Aligned by the mean electrostatic potential, HSE06's valence-band top lies 0.38 eV below r²SCAN's, and its conduction-band bottom 0.14 eV above r²SCAN's, whose gap is 1.44 eV with the supercell's settings. Unless it is said below, a deep level stays put while those edges move, so its depth changes by that edge's shift.", "With r²SCAN, VASP also relaxed the states that are stable or nearly so in a larger supercell, of 128 atoms whose images lie 12.8 Å apart, and corrected them likewise. That changed their energies by +1.01 eV at +2, +0.74 eV at +1 and +0.51 eV at 0. In that cell they and the perfect crystal were last relaxed with four k-points in place of one, which by itself changed their energies by up to 0.22 eV. The results include those changes, while the structures and the relaxation that follows a capture are the first cell's. Any other charge takes the change of the nearest one that was repeated. Counting from the valence-band top, the first cell alone gave (+2/+1) at 0.24 eV; (+1/0) at 0.88 eV. A still larger cell might move (+1/0) and the formation energy by up to as much again, either way.", "At a charge of 0, it has 6 P at 2.55 to 3.09 Å and 4 B at 2.80 Å, where B had 4 P at 1.96 Å, and lies 0.8 Å off the site, and 2 P atoms have moved 0.9 Å away from the defect's site, and two P have formed a bond of 2.44 Å. At a charge of +1, with one unpaired electron and 67% of the atoms' spin on two P, two B and one La, it has 4 P at 2.49 to 2.67 Å and 4 B at 2.79 Å, where B had 4 P at 1.96 Å, and lies 0.8 Å off the site, and 2 P atoms have moved 0.9 Å away from the defect's site, and two P have formed a bond of 2.44 Å.", "At a charge of +1 the defect can capture an electron from the conduction-band bottom, which frees 1.31 eV. The atoms then move, by 0.9 amu^½ Å in mass-weighted distance, and give 0.15 eV to phonons. By the forces that set off that motion, the phonons' mean energy is 49 meV. Any error in HSE06's gap passes into these energies. In our tests of an earlier version of this method in GaN, emission peaks were 0.15 to 0.9 eV too low, or 4 to 26% of its gap. In r²SCAN a larger supercell with four k-points makes the relaxation energy 60% lower. If the defect's level is nearly degenerate, those four can hide a real Jahn–Teller distortion, and that cell's value may itself be too low. Neither cell's value is known to be right. This capture's own is the first cell's, so it and the distance, Huang–Rhys factor, barrier and emission that go with it can't be trusted. The zero-phonon line doesn't depend on it.", "Where La has a partly filled d or f shell, its levels are less sure, since r²SCAN misplaces such a shell.", "With the Fermi level at the valence-band top, the formation energy is 15.61 eV at a charge of −2. By these runs that charge is never stable, and in a larger cell the defect may not keep it.", "The supercell's shape and volume were held, and the strain around this La reaches its images, so the formation energies may be too high or too low.", "The size correction reaches 1.7 eV in the first supercell, so the energy at a charge of +2 is less sure.", "The chemical potentials rest on energies at 0 K in r²SCAN, by our DFT code, of the elements, the host and any competing phases, each relaxed within its symmetry and searched for lower magnetic states in small cells. Those phases were picked from lists of known and predicted crystals by earlier calculations and learned potentials' estimates, so one may have been missed. Unmeasured cells that seem to be only the host with a little of the guest weren't counted.", "The formation energy depends only on the difference between the two chemical potentials, and other pairs may give the same."], "on HSE06": ["Our DFT code then relaxed the perfect cell and four of the defect's structures in HSE06, on the same lattice. The perfect cell's atoms hardly moved. The valence-band top is the perfect cell's highest level, moved by HSE06's step from its k-point to the true top, and the gap of 2.0 eV is HSE06's by our DFT code.", "At each structure's end our DFT code searched for a lower electronic state, with the net spin free. The atoms were held in that search, so it can miss a state that is lower only once they have moved. For the states that count it found none more than 0.03 eV lower.", "With r²SCAN, VASP also relaxed the states that are stable or nearly so in a larger supercell, of 128 atoms whose images lie 12.8 Å apart, and corrected them likewise. That changed their energies by +1.01 eV at +2, +0.74 eV at +1 and +0.51 eV at 0. In that cell they and the perfect crystal were last relaxed with four k-points in place of one, which by itself changed their energies by up to 0.22 eV. HSE06 wasn't run in that cell, and its energies at those charges are given the same changes. A still larger cell might move a level by up to as much again, either way. Any other charge takes the change of the nearest one that was repeated.", "No negative state was found to be stable in the gap.", "Counting from the valence-band top, the study from r²SCAN's energies, in the same gap, has (+1/0) at 0.65 eV.", "At a charge of 0, it has 6 P at 2.55 to 3.05 Å and 4 B at 2.78 Å, where B had 4 P at 1.96 Å, and lies 0.8 Å off the site, and 2 P atoms have moved 1.0 Å away from the defect's site, and two P have formed a bond of 2.44 Å. At a charge of +1, with one unpaired electron and 52% of the atoms' spin on three P and two B, it has 6 P at 2.51 to 3.03 Å and 4 B at 2.78 Å, where B had 4 P at 1.96 Å, and lies 0.8 Å off the site, and 2 P atoms have moved 0.9 Å away from the defect's site, and two P have formed a bond of 2.42 Å.", "The defect's own relaxation in HSE06 gained 0.02 eV at +2, 0.01 eV at +1, 0.01 eV at 0 and 0.04 eV at −2.", "The atoms then move, by 0.8 amu^½ Å in mass-weighted distance, and give 0.13 eV to phonons. By the forces that set off that motion, the phonons' mean energy is 52 meV. Any error in HSE06's gap passes into these energies. This hybrid's light, as it's calculated here, wasn't checked against measurement. In r²SCAN a larger supercell with four k-points makes the relaxation energy 60% lower. If the defect's level is nearly degenerate, those four can hide a real Jahn–Teller distortion, and that cell's value may itself be too low. Neither cell's value is known to be right. This capture's own is the first cell's, so it and the distance, Huang–Rhys factor, barrier and emission that go with it can't be trusted. The zero-phonon line doesn't depend on it.", "Where La has a partly filled d or f shell, its levels are less sure, since its starting structures and spins come from semilocal functionals, and a hybrid too can misplace such a shell."], "on DD-RSH-CAM": ["Our DFT code then relaxed the perfect cell and four of the defect's structures in DD-RSH-CAM, on the same lattice. The perfect cell's atoms hardly moved. The valence-band top is the perfect cell's highest level, moved by DD-RSH-CAM's step from its k-point to the true top, and the gap of 2.0 eV is DD-RSH-CAM's by our DFT code. DD-RSH-CAM's share of exact exchange falls from 100% at short range to 11% at long range, which is the inverse of the crystal's electronic permittivity, and is half way between at 0.3 Å.", "At each structure's end our DFT code searched for a lower electronic state, with the net spin free. The atoms were held in that search, so it can miss a state that is lower only once they have moved. For the states that count it found none more than 0.03 eV lower.", "With r²SCAN, VASP also relaxed the states that are stable or nearly so in a larger supercell, of 128 atoms whose images lie 12.8 Å apart, and corrected them likewise. That changed their energies by +1.01 eV at +2, +0.74 eV at +1 and +0.51 eV at 0. In that cell they and the perfect crystal were last relaxed with four k-points in place of one, which by itself changed their energies by up to 0.22 eV. DD-RSH-CAM wasn't run in that cell, and its energies at those charges are given the same changes. A still larger cell might move a level by up to as much again, either way. Any other charge takes the change of the nearest one that was repeated.", "No negative state was found to be stable in the gap.", "Counting from the valence-band top, the study from r²SCAN's energies, in HSE06's gap of 2.0 eV, has (+1/0) at 0.65 eV. That puts (+1/0) 1.31 eV below HSE06's conduction-band bottom.", "At a charge of 0, it has 6 P at 2.56 to 3.05 Å and 4 B at 2.78 Å, where B had 4 P at 1.96 Å, and lies 0.8 Å off the site, and 2 P atoms have moved 1.0 Å away from the defect's site, and two P have formed a bond of 2.43 Å. At a charge of +1, with one unpaired electron and 56% of the atoms' spin on three P, two B and one La, it has 6 P at 2.50 to 3.04 Å and 4 B at 2.78 Å, where B had 4 P at 1.96 Å, and lies 0.8 Å off the site, and 2 P atoms have moved 0.9 Å away from the defect's site, and two P have formed a bond of 2.44 Å.", "The defect's own relaxation in DD-RSH-CAM gained 0.02 eV at +2, 0.01 eV at +1, 0.02 eV at 0 and 0.03 eV at −2.", "The atoms then move, by 0.9 amu^½ Å in mass-weighted distance, and give 0.16 eV to phonons. By the forces that set off that motion, the phonons' mean energy is 52 meV. Any error in DD-RSH-CAM's gap passes into these energies. This hybrid's light, as it's calculated here, wasn't checked against measurement. In r²SCAN a larger supercell with four k-points makes the relaxation energy 60% lower. If the defect's level is nearly degenerate, those four can hide a real Jahn–Teller distortion, and that cell's value may itself be too low. Neither cell's value is known to be right. This capture's own is the first cell's, so it and the distance, Huang–Rhys factor, barrier and emission that go with it can't be trusted. The zero-phonon line doesn't depend on it.", "Where La has a partly filled d or f shell, its levels are less sure, since its starting structures and spins come from semilocal functionals, and a hybrid too can misplace such a shell."]}, "run_times": ["HSE06 single point, with a search for lower states, in our DFT code, 2 runs (54 atoms): 18 to 39 s each on 8 vCPUs (AMD EPYC).", "HSE06 relaxation, with a search for lower states, in our DFT code, 5 runs (54 atoms): 28 to 235 s each on 8 vCPUs (AMD EPYC, Intel Xeon).", "HSE06 band edges of the host in our DFT code (2 atoms): 4 s on 16 vCPUs (AMD EPYC).", "DD-RSH-CAM single point, with a search for lower states, in our DFT code, 2 runs (54 atoms): 33 to 41 s each on 8 vCPUs (AMD EPYC).", "DD-RSH-CAM relaxation, with a search for lower states, in our DFT code, 5 runs (54 atoms): 19 to 296 s each on 8 vCPUs (AMD EPYC, Intel Xeon).", "DD-RSH-CAM band edges of the host in our DFT code (2 atoms): 5 s on 16 vCPUs (AMD EPYC).", "HSE06 single point of a reference in our DFT code, 2 runs (4 to 12 atoms): 18 to 62 s each on 8 vCPUs (AMD EPYC).", "r²SCAN single point, with a search for lower states, in our DFT code, 3 runs (54 atoms): 16 to 33 s each on 8 vCPUs (AMD EPYC).", "r²SCAN single point of a reference in our DFT code, 2 runs (4 to 12 atoms): 3 to 9 s each on 8 vCPUs (AMD EPYC).", "G₀W₀ of the host in our DFT code (2 atoms): 12 s on 16 vCPUs (Intel Xeon).", "G₀W₀ of a doped supercell in our DFT code (54 atoms): 18 s on 16 vCPUs (Intel Xeon)."]}